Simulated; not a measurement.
{"formula": "FePt9Zn2", "space_group": "P4/mmm", "property": "magnetic moments under pressure", "method": {"name": "r²SCAN, from cells of slightly less and more volume with the shape and atoms relaxed, at 0 K", "program": "dft", "known_error": "In our tests of r²SCAN on three strongly magnetic metals, the net moment's fall with pressure was within 12% of the measured one in two of them, but three times too small in YFe₂, and in 29 crystals whose d ln m/d ln V was 1 or more, another meta-GGA found no magnetic order in half, and typically differed by a factor of two in the rest."}, "notes": ["The values leave out spin–orbit coupling.", "The remaining notes are on the crystal's structure and ground state.", "r²SCAN can give a metal moments that are too large, or that the real one lacks, and can choose the wrong order."], "caution": "The crystal's structure or ground state is in some doubt; see the notes after the results.", "values": {"log_moment_slope_with_log_volume": 0.65, "hydrostatic_bulk_modulus_GPa": 240}, "structure": {"cell": {"a": 3.895, "c": 11.642}, "sites": [["Fe", "1a", 0, 0, 0], ["Pt", "1c", 0.5, 0.5, 0], ["Pt", "2e", 0, 0.5, 0.5], ["Pt", "2h", 0.5, 0.5, 0.3325], ["Pt", "4i", 0, 0.5, 0.1642], ["Zn", "2g", 0, 0, 0.3343]], "relaxed_in": "r²SCAN", "starting_structure": "a calculated one from the Alexandria database"}, "ground_state": {"method": "r²SCAN", "program": "dft", "energy_above_hull_meV_per_atom": 0, "magnetic_order": "antiferromagnetic", "kind_of_order_is_decided_in_this_method": false}, "notes_on_the_results": {"notes": ["With 2% less and more volume (steps of 0.02 in ln V), and the shape and atoms relaxed, in the same magnetic order, the pressure changes by +5.05 and −4.54 GPa, which is a bulk modulus of 240 GPa. Each 1% of volume changes a by 0.33% and c by 0.33%.", "The integral of the spin density's size, which is 0.44 μB per atom, changes by −1.28% when squeezed and by +1.32% when stretched, so d ln m/d ln V is 0.65.", "The remaining notes are on the crystal's structure and ground state.", "The magnetic order is undecided, since the lowest states are too close to rank with confidence."]}, "run_times": {"this_property": ["r²SCAN relaxation in a fixed cell, 7 runs (24 atoms, 324 k-points, spin-polarised): from 54 s (2 steps) to 3.0 min (3 steps) on 16 vCPUs, summing to 12 min."]}}